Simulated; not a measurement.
{"material": "amorphous SiO₂/largely crystalline HfO₂ with an oxide layer of 75% Al and 25% Ba", "family": "dipole layers between amorphous silica and largely crystalline hafnia", "design": {"dopant": "Ba", "codopant": "Al", "share": 75}, "added_cations_1e14_per_cm2": {"Al": 5.44, "Ba": 1.81}, "method": "Learned potentials made this structure. NEP89 quenched the two films, and PET-MAD relaxed them, and then, with every mass set to 25 u, melted the middle of the stack at 5000 K, held it at 3200 K for 4.5 ps, cooled it to 1400 K in 9 ps and then to 100 K, and relaxed it. r²SCAN at 500 eV (PAW, Γ point, dipole correction) then relaxed it for up to 12 steps, towards 0.12 eV/Å. Atoms tagged 0 stayed where the potentials put them, and those tagged 2 moved as one body. The undoped stacks' and crystalline oxides' values were calculated beforehand in the DFT code, with the same PAW files. A threshold shift is the vacuum step of a blank, which is the same stack with a layer of HfO₂, less this stack's.", "check_against_measurements": "This method missed its check: for six elements, differences between mean shifts were 0.32 V off, where 0.25 was allowed and predicting no change gives 0.44. That supports a large change's direction, and not its size. The other quantities are unchecked. Measured with Al alone, in other stacks: +40 mV for each 10¹⁴/cm² (Suarez-Segovia et al., IEEE Electron Device Letters), and +0.12 V for 0.56 nm of its oxide (Zheng et al., IEEE Transactions on Electron Devices, 2022). No measured shift was compared for Ba.", "limits": "There is no silicon channel, gate metal or fixed charge, and the layer was put at the interface by hand. The potentials have no explicit long-range electrostatics. PET-MAD's energies favour large dipoles more than r²SCAN's do, so it probably exaggerates differences between layers. The slab's free faces can set its gap. The melt's height is fixed by an assumed volume for each oxide, which the added thickness mostly repeats.", "note": "This is one small glass. Its step scatters from glass to glass by 0.6 to 1.2 V, depending on the layer, so only the mean of many is a prediction. A state's shares are as the DFT code divides it among the atoms, and another division would give other shares.", "zero_of_the_shifts": "The blank only adds HfO₂ to HfO₂, which should shift nothing, yet its vacuum step lies 0.26 ± 0.05 V from that of the stack with no layer, for an unknown cause. So the zero of these shifts is unsure by about that much, and those from the blank were mostly more negative than the measured ones.", "threshold_shift_of_all_cells_V": {"mean": -0.43, "standard_error": 0.08, "cells": 127, "mean_from_the_stack_with_no_layer": -0.165}, "r2SCAN": {"vacuum_step_hafnia_less_silica_eV": -2.227, "slab_gap_eV": 4.075, "highest_filled_state_shares": {"O": 0.96, "Si": 0.03, "Hf": 0.0, "Al": 0.01, "Ba": 0.0}, "lowest_empty_state_shares": {"O": 0.39, "Si": 0.0, "Hf": 0.61, "Al": 0.0, "Ba": 0.0}, "threshold_shift_V": 0.605, "largest_force_left_eV_per_angstrom": 0.068, "dopants": {"Al": {"effective_coordination_number": 4.03, "oxygen_bond_angstrom": 1.772, "share_of_its_oxygens_on_Si": 0.37, "share_of_its_oxygens_on_Hf": 0.53}, "Ba": {"effective_coordination_number": 4.21, "oxygen_bond_angstrom": 2.666, "share_of_its_oxygens_on_Si": 0.6, "share_of_its_oxygens_on_Hf": 0.5}}, "Si_O_Si_bridges": 43, "oxygens_on_one_Si": 10, "O_O_bonds": 0}, "structure_from_the_learned_potentials": {"cell_angstrom": [10.5, 10.5, 29.0], "elements": "O Si O Si O O O Si Si Si Si O O O O O O O Si O O O O O O O O Si Si O O O Si Si Si Si O O O O O Si O Si Si O O Si O O O Si Si Si O O Si O O O O O O O O O O Si Si O O Si O O O O Hf O Hf O Hf O O O O O O O Hf O O O O Hf O Hf Hf Hf Hf Hf O O O O O O O O Hf Hf O O O O O O O O Hf Hf O O Hf O Hf O O Hf O Hf O Hf O O Hf O Hf O Hf Hf O Hf O O O Al Al O O O Al Ba O O Al O O Al O O O Al Ba", "tags": "1110001101110111100011001101110100101100111100011110000000010000010000011221121111111212211212212211222212111121112221121222222221121121221211221111111111111111111", "positions_angstrom": [[5.886, 6.804, 11.576], [3.335, 1.749, 12.468], [6.418, 2.481, 10.067], [8.991, 2.382, 6.533], [5.299, 9.043, 7.432], [9.316, 6.219, 5.447], [2.273, 2.532, 13.477], [7.911, 0.125, 11.71], [4.609, 7.704, 8.015], [1.956, 6.703, 12.26], [6.153, 2.412, 11.684], [1.687, 10.158, 10.11], [9.418, 9.768, 7.795], [6.532, 0.88, 12.165], [7.404, 5.138, 10.055], [1.804, 7.335, 13.738], [4.239, 5.166, 9.856], [3.86, 3.095, 8.321], [1.38, 1.75, 6.892], [6.755, 5.609, 5.44], [0.974, 5.487, 11.91], [4.484, 7.691, 9.629], [10.026, 8.776, 5.446], [5.055, 3.831, 6.181], [7.228, 3.4, 12.393], [8.434, 0.865, 10.34], [8.08, 2.36, 7.887], [4.559, 6.502, 10.757], [0.866, 9.139, 10.975], [9.644, 9.111, 14.719], [10.437, 7.407, 7.645], [3.612, 0.3, 13.051], [5.292, 5.45, 6.113], [2.692, 6.386, 6.464], [2.606, 0.845, 9.592], [8.342, 5.941, 9.073], [3.529, 6.409, 12.03], [9.925, 5.775, 9.668], [0.071, 2.704, 6.806], [8.96, 0.892, 5.829], [1.745, 4.261, 9.746], [1.304, 2.277, 14.762], [1.734, 7.824, 11.126], [10.158, 10.268, 13.684], [9.948, 10.167, 6.296], [8.339, 5.241, 7.632], [8.464, 3.611, 5.614], [7.467, 1.56, 9.192], [0.499, 9.669, 12.459], [0.424, 0.914, 14.499], [4.704, 2.686, 12.339], [4.161, 2.634, 6.798], [5.199, 0.071, 7.947], [8.218, 5.172, 6.013], [0.951, 0.298, 6.294], [2.693, 2.35, 6.127], [10.4, 7.28, 6.014], [2.547, 5.174, 7.557], [3.906, 0.121, 8.926], [10.068, 8.77, 10.122], [8.208, 7.57, 8.914], [5.4, 6.366, 7.48], [3.919, 6.022, 5.43], [6.625, 0.3, 8.655], [1.715, 1.569, 8.456], [2.861, 1.768, 10.892], [4.995, 1.237, 6.821], [9.597, 8.398, 8.645], [3.162, 4.442, 8.885], [3.12, 7.67, 7.358], [1.366, 6.71, 5.612], [0.394, 4.766, 10.541], [0.318, 6.2, 19.87], [1.902, 9.724, 23.566], [1.903, 6.226, 23.57], [8.252, 6.36, 19.57], [4.274, 4.576, 19.294], [1.9, 2.723, 23.566], [6.54, 9.934, 17.783], [2.696, 8.232, 18.347], [4.165, 1.046, 19.409], [2.397, 0.509, 18.662], [8.672, 4.814, 17.63], [5.612, 6.208, 19.812], [3.088, 2.873, 19.232], [4.307, 4.476, 21.556], [7.29, 7.527, 14.067], [9.557, 4.482, 21.555], [3.053, 7.975, 23.142], [5.203, 9.738, 19.873], [7.052, 9.858, 15.868], [9.56, 7.974, 21.557], [0.092, 7.956, 17.953], [3.049, 0.974, 23.139], [6.828, 0.977, 21.753], [1.77, 6.295, 18.268], [0.467, 9.724, 22.037], [5.718, 6.226, 22.041], [4.336, 7.831, 19.463], [9.39, 8.068, 19.493], [9.554, 0.98, 21.554], [1.582, 4.476, 21.752], [9.593, 9.728, 23.505], [9.591, 2.728, 23.506], [8.018, 7.442, 16.818], [9.595, 6.226, 23.512], [9.812, 6.581, 14.796], [8.288, 2.957, 19.698], [1.225, 9.6, 17.749], [9.618, 4.503, 19.412], [6.832, 4.477, 21.75], [2.052, 2.144, 16.198], [0.236, 2.627, 19.84], [5.702, 7.962, 17.925], [4.303, 0.975, 21.556], [7.154, 6.225, 23.569], [4.344, 9.727, 23.514], [0.158, 3.417, 15.02], [10.041, 4.971, 16.083], [8.299, 0.976, 23.138], [3.339, 5.175, 17.685], [4.344, 6.223, 23.51], [8.303, 7.975, 23.14], [1.587, 7.975, 21.75], [3.05, 4.473, 23.14], [7.151, 2.728, 23.567], [6.834, 7.974, 21.752], [5.714, 2.727, 22.04], [7.153, 9.724, 23.567], [9.222, 1.012, 19.381], [10.47, 0.906, 17.792], [5.715, 9.725, 22.041], [7.544, 1.357, 18.001], [0.12, 9.762, 19.893], [0.464, 2.726, 22.037], [8.185, 4.63, 15.063], [8.301, 4.476, 23.14], [1.578, 0.975, 21.75], [1.495, 2.378, 18.104], [0.466, 6.227, 22.04], [5.524, 2.617, 19.874], [7.017, 6.202, 18.044], [4.309, 7.981, 21.559], [4.341, 2.725, 23.509], [1.587, 9.044, 15.892], [7.307, 7.467, 12.206], [0.754, 7.612, 15.143], [8.377, 6.012, 12.364], [5.023, 0.682, 17.675], [9.799, 3.712, 11.106], [6.85, 2.846, 18.708], [3.942, 8.94, 14.418], [0.64, 4.322, 17.936], [8.127, 9.629, 19.132], [8.057, 8.49, 15.387], [6.083, 4.317, 18.037], [1.162, 6.273, 16.299], [8.251, 4.483, 11.439], [8.873, 0.523, 13.004], [7.743, 9.049, 11.698], [3.084, 6.204, 19.897], [8.317, 6.036, 14.098], [7.763, 2.169, 14.817]]}, "structure_after_r2SCAN": {"cell_angstrom": [10.5, 10.5, 29.0], "elements": "O Si O Si O O O Si Si Si Si O O O O O O O Si O O O O O O O O Si Si O O O Si Si Si Si O O O O O Si O Si Si O O Si O O O Si Si Si O O Si O O O O O O O O O O Si Si O O Si O O O O Hf O Hf O Hf O O O O O O O Hf O O O O Hf O Hf Hf Hf Hf Hf O O O O O O O O Hf Hf O O O O O O O O Hf Hf O O Hf O Hf O O Hf O Hf O Hf O O Hf O Hf O Hf Hf O Hf O O O Al Al O O O Al Ba O O Al O O Al O O O Al Ba", "tags": "1110001101110111100011001101110100101100111100011110000000010000010000011221121111111212211212212211222212111121112221121222222221121121221211221111111111111111111", "positions_angstrom": [[5.929, 6.832, 11.618], [3.453, 1.754, 12.354], [6.525, 2.478, 10.08], [8.991, 2.382, 6.533], [5.299, 9.043, 7.432], [9.316, 6.219, 5.447], [2.419, 2.59, 13.319], [8.025, 0.11, 11.689], [4.609, 7.704, 8.015], [2.026, 6.652, 12.143], [6.275, 2.42, 11.689], [1.714, 10.1, 9.994], [9.418, 9.768, 7.795], [6.705, 0.92, 12.221], [7.384, 5.154, 10.052], [1.938, 7.38, 13.566], [4.287, 5.155, 9.813], [3.86, 3.095, 8.321], [1.38, 1.75, 6.892], [6.755, 5.609, 5.44], [0.991, 5.459, 11.893], [4.544, 7.68, 9.632], [10.026, 8.776, 5.446], [5.055, 3.831, 6.181], [7.308, 3.44, 12.404], [8.505, 0.822, 10.296], [8.08, 2.36, 7.887], [4.647, 6.467, 10.728], [0.964, 9.054, 10.87], [9.995, 9.073, 14.642], [10.437, 7.407, 7.645], [3.735, 0.312, 12.936], [5.292, 5.45, 6.113], [2.692, 6.386, 6.464], [2.609, 0.833, 9.558], [8.342, 5.941, 9.073], [3.596, 6.331, 11.973], [9.918, 5.747, 9.67], [0.071, 2.704, 6.806], [8.96, 0.892, 5.829], [1.762, 4.258, 9.743], [1.546, 2.245, 14.624], [1.812, 7.715, 10.946], [10.405, 10.242, 13.572], [9.948, 10.167, 6.296], [8.339, 5.241, 7.632], [8.464, 3.611, 5.614], [7.512, 1.53, 9.178], [0.718, 9.608, 12.363], [0.664, 0.893, 14.371], [4.798, 2.695, 12.23], [4.161, 2.634, 6.798], [5.199, 0.071, 7.947], [8.218, 5.172, 6.013], [0.951, 0.298, 6.294], [2.693, 2.35, 6.127], [10.4, 7.28, 6.014], [2.547, 5.174, 7.557], [3.906, 0.121, 8.926], [10.09, 8.722, 10.127], [8.208, 7.57, 8.914], [5.4, 6.366, 7.48], [3.919, 6.022, 5.43], [6.625, 0.3, 8.655], [1.715, 1.569, 8.456], [2.877, 1.767, 10.83], [4.995, 1.237, 6.821], [9.597, 8.398, 8.645], [3.162, 4.442, 8.885], [3.12, 7.67, 7.358], [1.366, 6.71, 5.612], [0.406, 4.737, 10.523], [0.808, 6.201, 19.638], [2.415, 9.718, 23.334], [2.416, 6.22, 23.338], [8.722, 6.36, 19.412], [4.741, 4.576, 19.043], [2.414, 2.718, 23.334], [6.997, 9.933, 17.632], [3.152, 8.23, 18.122], [4.642, 1.066, 19.19], [2.887, 0.53, 18.432], [9.098, 4.822, 17.484], [6.085, 6.212, 19.598], [3.57, 2.888, 19.001], [4.82, 4.47, 21.325], [7.541, 7.509, 14.043], [10.07, 4.476, 21.323], [3.566, 7.969, 22.91], [5.682, 9.737, 19.638], [7.48, 9.885, 15.726], [10.074, 7.968, 21.325], [0.557, 7.963, 17.725], [3.562, 0.969, 22.907], [7.341, 0.971, 21.521], [2.228, 6.302, 18.011], [0.98, 9.718, 21.805], [6.231, 6.22, 21.809], [4.785, 7.832, 19.231], [9.849, 8.068, 19.252], [10.067, 0.975, 21.322], [2.095, 4.47, 21.52], [10.106, 9.722, 23.273], [10.104, 2.723, 23.274], [8.495, 7.537, 16.795], [10.108, 6.22, 23.28], [10.068, 6.595, 14.677], [8.769, 2.955, 19.503], [1.693, 9.616, 17.552], [10.105, 4.5, 19.214], [7.345, 4.472, 21.519], [2.411, 2.118, 15.984], [0.732, 2.63, 19.633], [6.134, 7.956, 17.719], [4.816, 0.97, 21.324], [7.667, 6.22, 23.337], [4.857, 9.721, 23.282], [0.395, 3.354, 14.923], [10.39, 4.97, 15.909], [8.812, 0.971, 22.906], [3.81, 5.188, 17.427], [4.857, 6.218, 23.278], [8.816, 7.969, 22.908], [2.1, 7.97, 21.518], [3.563, 4.468, 22.908], [7.664, 2.722, 23.335], [7.347, 7.969, 21.52], [6.227, 2.721, 21.808], [7.666, 9.719, 23.335], [9.694, 1.014, 19.171], [10.936, 0.915, 17.598], [6.228, 9.719, 21.809], [8.041, 1.365, 17.795], [0.619, 9.742, 19.665], [0.977, 2.72, 21.805], [8.491, 4.636, 14.977], [8.814, 4.471, 22.908], [2.091, 0.969, 21.518], [1.957, 2.386, 17.9], [0.979, 6.221, 21.809], [6.02, 2.615, 19.663], [7.465, 6.201, 17.902], [4.822, 7.976, 21.327], [4.854, 2.72, 23.277], [1.978, 9.051, 15.698], [7.407, 7.45, 12.176], [0.996, 7.674, 15.02], [8.496, 6.02, 12.268], [5.535, 0.751, 17.486], [9.823, 3.667, 11.075], [7.339, 2.849, 18.499], [4.172, 8.768, 14.016], [1.083, 4.318, 17.716], [8.601, 9.659, 18.972], [8.413, 8.471, 15.291], [6.543, 4.31, 17.838], [1.517, 6.274, 16.075], [8.294, 4.476, 11.382], [9.076, 0.44, 12.929], [7.759, 9.049, 11.676], [3.554, 6.186, 19.654], [8.575, 6.025, 13.996], [8.028, 2.155, 14.769]]}, "run_times": ["melt and quench of 2 cells with the learned potential PET-MAD, 64 runs (163 atoms): 2,420 to 5,878 s each on 4 vCPUs (AMD EPYC, Intel Xeon).", "r²SCAN relaxation, 127 runs (163 atoms): 106 to 1,000 s each on 16 vCPUs (AMD EPYC, Intel Xeon).", "HSE06 single point, 4 runs (163 atoms): 404 to 1,352 s each on 16 vCPUs (AMD EPYC, Intel Xeon)."]}